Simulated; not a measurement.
{"formula": "Zr2NiRuSb2", "space_group": "I-42d", "property": "infrared spectrum", "method": {"name": "r²SCAN, from the harmonic vibrations at Γ and the Born charges", "program": "our DFT code", "known_error": "In our tests of r²SCAN on 200 measured infrared and Raman lines of 41 crystals, half of the frequencies were within 1.6% and nine in ten within 7%, soft ones worst, but no intensity was compared with a measurement."}, "notes": ["By symmetry, the optical modes are 2A1 + 4B1, seen in Raman spectra alone; 5B2 + 9E, seen in both Raman and infrared spectra; and 4A2, seen in neither.", "Only a few kinds of bond are examined in naming a mode's motion, so it may also stretch others.", "The lines are at their harmonic, transverse frequencies. Stability away from Γ wasn't calculated. Intensities are areas, averaged over directions and for a mole of the formula as it's written. A relative one has the largest as 100, and is null where symmetry forbids the line. Brackets give the direction of the field that is absorbed. Only the main shares of the kinetic energy are given.", "The values leave out spin–orbit coupling."], "caution": "Some of these results are doubtful; see the notes after them.", "values": {"infrared_active_lines": 14, "strongest_line_cm-1": 216, "its_intensity_km_per_mol": 761, "total_intensity_km_per_mol": 2559, "highest_polar_longitudinal_frequency_cm-1": 261, "lines": [{"frequency_cm-1": 91, "symmetry": "A2", "relative_intensity": null, "raman_active": false, "kinetic_energy": "Sb 62%, Zr 38%"}, {"frequency_cm-1": 110, "symmetry": "A1", "relative_intensity": null, "raman_active": true, "kinetic_energy": "Sb 66%, Zr 34%"}, {"frequency_cm-1": 111, "symmetry": "B2 (∥ c)", "relative_intensity": 2, "raman_active": true, "kinetic_energy": "Sb 62%, Zr 34%"}, {"frequency_cm-1": 114, "symmetry": "E (⊥ c)", "relative_intensity": 0, "raman_active": true, "kinetic_energy": "Sb 66%, Zr 29%"}, {"frequency_cm-1": 115, "symmetry": "B1", "relative_intensity": null, "raman_active": true, "kinetic_energy": "Sb 62%, Zr 37%"}, {"frequency_cm-1": 125, "symmetry": "A2", "relative_intensity": null, "raman_active": false, "kinetic_energy": "Sb 63%, Zr 37%"}, {"frequency_cm-1": 145, "symmetry": "E (⊥ c)", "relative_intensity": 2, "raman_active": true, "kinetic_energy": "Sb 82%, Ru 16%"}, {"frequency_cm-1": 162, "symmetry": "B2 (∥ c)", "relative_intensity": 2, "raman_active": true, "kinetic_energy": "Ni 37%, Ru 37%, Zr 23%"}, {"frequency_cm-1": 162, "symmetry": "B1", "relative_intensity": null, "raman_active": true, "kinetic_energy": "Ni 44%, Ru 29%, Zr 22%"}, {"frequency_cm-1": 167, "symmetry": "E (⊥ c)", "relative_intensity": 0, "raman_active": true, "kinetic_energy": "Ni 36%, Ru 30%, Zr 28%"}, {"frequency_cm-1": 178, "symmetry": "E (⊥ c)", "relative_intensity": 3, "raman_active": true, "kinetic_energy": "Zr 75%"}, {"frequency_cm-1": 186, "symmetry": "E (⊥ c)", "relative_intensity": 5, "raman_active": true, "kinetic_energy": "Ru 44%, Ni 36%", "motion": "stretches Ru–Sb"}, {"frequency_cm-1": 192, "symmetry": "B2 (∥ c)", "relative_intensity": 5, "raman_active": true, "kinetic_energy": "Sb 58%, Zr 28%"}, {"frequency_cm-1": 196, "symmetry": "E (⊥ c)", "relative_intensity": 4, "raman_active": true, "kinetic_energy": "Zr 40%, Sb 31%, Ni 27%", "motion": "stretches Ni–Sb"}, {"frequency_cm-1": 209, "symmetry": "E (⊥ c)", "relative_intensity": 15, "raman_active": true, "kinetic_energy": "Ni 62%, Zr 17%", "motion": "stretches Ni–Sb"}, {"frequency_cm-1": 215, "symmetry": "B2 (∥ c)", "relative_intensity": 70, "raman_active": true, "kinetic_energy": "Ni 44%, Zr 40%", "motion": "stretches Ni–Sb"}, {"frequency_cm-1": 216, "symmetry": "E (⊥ c)", "relative_intensity": 100, "raman_active": true, "kinetic_energy": "Zr 46%, Ru 20%, Sb 17%"}, {"frequency_cm-1": 217, "symmetry": "B1", "relative_intensity": null, "raman_active": true, "kinetic_energy": "Ni 49%, Zr 27%, Sb 18%", "motion": "stretches Ni–Sb"}, {"frequency_cm-1": 217, "symmetry": "A2", "relative_intensity": null, "raman_active": false, "kinetic_energy": "Zr 62%, Sb 38%"}, {"frequency_cm-1": 223, "symmetry": "E (⊥ c)", "relative_intensity": 92, "raman_active": true, "kinetic_energy": "Ru 54%, Zr 27%, Sb 19%", "motion": "stretches Ru–Sb"}, {"frequency_cm-1": 224, "symmetry": "B2 (∥ c)", "relative_intensity": 37, "raman_active": true, "kinetic_energy": "Zr 44%, Sb 29%, Ru 27%", "motion": "stretches Ru–Sb"}, {"frequency_cm-1": 225, "symmetry": "B1", "relative_intensity": null, "raman_active": true, "kinetic_energy": "Ru 65%", "motion": "stretches Ru–Sb"}, {"frequency_cm-1": 230, "symmetry": "A1", "relative_intensity": null, "raman_active": true, "kinetic_energy": "Zr 66%, Sb 34%"}, {"frequency_cm-1": 238, "symmetry": "A2", "relative_intensity": null, "raman_active": false, "kinetic_energy": "Zr 63%, Sb 37%"}]}, "structure": {"cell": {"a": 6.215, "c": 12.415}, "sites": [["Zr", "8d", 0.2473, 0.25, 0.125], ["Ni", "4a", 0, 0, 0], ["Ru", "4b", 0, 0, 0.5], ["Sb", "8d", 0.7535, 0.25, 0.125]], "relaxed_in": "r²SCAN", "starting_structure": "a calculated one from the Open Quantum Materials Database"}, "ground_state": {"method": "r²SCAN", "program": "our DFT code", "energy_above_hull_meV_per_atom": 0, "magnetic_order": "none"}, "repeats": [{"of": "the infrared spectrum", "report": ["Where the record gives no value, any figure that this repeat has for it isn't a value either.", "The force constants were calculated again, by displacements in VASP with r²SCAN, on the first calculation's structure, with no atom relaxed again. The highest mode lies at 239 cm⁻¹. The line at 216 cm⁻¹ moves to 216. The strengths weren't repeated, so the choice of the strongest line is the first calculation's. In r²SCAN the least direct gap is only 0.90 eV, and under 1 eV VASP's response needs more k-points than we give it time for.", "A value that rests on strengths which weren't repeated (here the strength of the strongest infrared line; the strength per volume of all the infrared lines; the share of the strongest infrared line in the strength of all) isn't checked by this."], "run_times": {"this_calculation": ["Our DFT code, r²SCAN DFPT Γ-point phonons with their ground state (12 atoms, 5×5×5 k-mesh): 82 s on 16 vCPUs (Intel Xeon)."]}}], "notes_on_the_results": {"notes": ["The second strongest line, at 223 cm⁻¹, is 92% as strong as the strongest, so a small error could make them change places.", "The Born charges, as means over directions and each element's atoms, are 3.15 for Zr, −3.40 for Ni, −6.41 for Ru and 1.76 for Sb.", "The remaining notes are on the crystal's structure and ground state.", "Without spin–orbit coupling, a narrow gap in r²SCAN of a compound of Sb, Te, Hg or Tl can be too wide as well as too narrow."]}, "run_times": {"this_property": ["Our DFT code, r²SCAN DFPT Γ-point phonons, permittivity and Born charges with their ground state (12 atoms, 5×5×5 k-mesh, further k-points of its own for the field's response): 71 s on 16 vCPUs (Intel Xeon)."]}}